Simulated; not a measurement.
{"material": "amorphous Zr₅₁Ta₃₄Al₁₅ oxide", "nominal_atomic_percent": {"Al": 4.85, "O": 67.69, "Ta": 10.99, "Zr": 16.48}, "how_its_cells_were_made": "The learned potential PET-MAD-S 1.6 cooled 6 melts of about 100 atoms (starting temperature 4100 to 4400 K) at 90 to 97 K/ps, with its pressure corrected to DFT's, to 45% of their starting temperature, and then to 300 K in a few ps. VASP, in r²SCAN+rVV10 without spin, then relaxed each glass's atoms and volume at 0 K. Springs kept the hot anions from pairing. So fast a quench leaves more disorder than a real glass has, and the composition may really crystallise or unmix.", "cell": "Number 1 of 6. One cell's values scatter about the glass's.", "atoms_in_the_cell": {"Al": 5, "O": 67, "Ta": 11, "Zr": 16}, "structure": {"method": "A learned potential's quench, last relaxed in r²SCAN+rVV10 by our DFT code.", "cubic_cell_side_angstrom": 10.921, "positions_angstrom": {"Al": [[4.23, 6.62, 1.7], [7.95, 1.45, 7.55], [1.0, 6.67, 2.59], [0.65, 1.1, 2.79], [3.04, 9.78, 6.69]], "O": [[7.39, 3.19, 7.57], [0.78, 6.25, 8.11], [10.22, 8.25, 7.01], [4.71, 7.12, 5.72], [4.53, 2.31, 1.79], [0.98, 1.41, 8.45], [4.92, 7.5, 0.33], [1.42, 3.16, 6.18], [5.89, 4.14, 2.86], [7.61, 6.59, 3.19], [1.89, 0.06, 6.27], [7.35, 2.36, 3.59], [2.41, 0.57, 2.97], [7.69, 9.45, 8.27], [6.94, 5.57, 0.81], [8.79, 10.72, 0.83], [9.93, 1.96, 2.37], [1.38, 2.48, 1.67], [7.07, 5.57, 5.43], [8.2, 6.42, 8.02], [10.69, 7.44, 1.67], [6.32, 9.01, 3.36], [2.64, 7.3, 2.26], [3.13, 5.21, 3.9], [5.83, 4.6, 9.68], [4.81, 10.01, 6.35], [10.08, 5.35, 0.11], [4.87, 6.94, 3.31], [2.41, 8.13, 6.43], [3.71, 2.47, 7.43], [5.17, 10.22, 10.18], [2.41, 5.8, 6.15], [1.08, 7.09, 4.34], [1.72, 9.16, 0.54], [5.39, 7.72, 8.51], [8.07, 7.4, 10.29], [9.23, 4.85, 2.52], [6.2, 0.96, 8.05], [7.78, 2.77, 0.59], [5.28, 0.55, 3.95], [3.43, 9.61, 8.44], [3.4, 2.78, 4.08], [7.14, 8.48, 5.68], [10.0, 4.02, 8.1], [10.22, 8.73, 9.77], [0.18, 1.32, 4.53], [3.07, 9.0, 4.09], [8.29, 10.71, 3.7], [8.54, 8.53, 1.66], [9.72, 1.43, 6.69], [2.93, 7.07, 9.51], [1.77, 3.66, 10.01], [5.28, 2.17, 10.25], [4.05, 4.94, 1.16], [3.96, 9.97, 1.39], [10.12, 5.78, 5.86], [6.35, 0.35, 1.41], [7.55, 0.8, 5.9], [0.39, 10.21, 2.5], [0.04, 0.52, 0.03], [5.41, 3.18, 5.53], [8.9, 3.56, 5.15], [8.6, 1.15, 9.19], [2.89, 0.89, 10.68], [10.42, 2.85, 10.58], [1.13, 4.96, 2.24], [4.44, 4.92, 7.48]], "Ta": [[8.96, 8.15, 8.5], [4.7, 0.74, 0.51], [2.4, 9.75, 2.48], [6.41, 7.19, 4.57], [0.52, 6.91, 6.34], [0.72, 1.49, 6.48], [5.37, 2.41, 3.84], [9.03, 1.49, 10.9], [3.16, 7.06, 4.52], [7.49, 9.99, 2.21], [1.31, 1.79, 10.21]], "Zr": [[5.66, 9.95, 8.27], [9.02, 1.59, 4.59], [10.52, 9.36, 0.75], [6.3, 6.56, 9.93], [8.71, 6.54, 1.28], [3.34, 3.83, 5.96], [5.39, 3.01, 8.24], [3.66, 6.75, 7.68], [3.4, 8.79, 10.34], [2.89, 3.8, 2.4], [6.4, 10.31, 5.1], [7.7, 4.49, 3.77], [5.93, 3.77, 0.68], [8.6, 4.73, 6.91], [10.57, 3.77, 1.53], [0.23, 4.82, 9.4]]}}, "density": {"method": "The volume that VASP's r²SCAN+rVV10 gave after the learned potential's quench.", "known_error": "It was 4% from the measured density (root mean square) in 45 oxide glasses and dense films.", "g_per_cm3": 5.94}, "thermal_conductivity": {"method": "Calculated by the harmonic theory of Allen and Feldman, in r²SCAN+rVV10 without spin, by our plane-wave PAW DFT code. That relaxed the cell's atoms again at its volume, to 0.003 eV/Å, and found its force constants by perturbation theory, at 500 eV and Γ. They were interpolated to 4×4×4 wavevectors, with the long-ranged forces of the Born charges. A mode's diffusivity sums its couplings to the others by the heat flux, and we gave that sum's delta function a Gaussian's standard deviation of 1.2 meV, which is four spacings of the lower half of the modes. The modes have Bose–Einstein statistics, and the structure is frozen at every temperature. Anharmonicity, the long free paths of sound waves, any electrons' heat and a film's interfaces are left out.", "known_error": "It usually reads low, and it failed its check on films. For about 55 bulk oxide glasses at room temperature, it gave a median 0.8 of the measured value, and 0.65 to 1.1 for eight in ten. About a quarter of those were measured as diffusivities, which we multiplied by our own heat capacities. For 19 oxide and nitride films the median was 0.8 too, but that range was 0.5 to 1.6, and it predicted the changes between one laboratory's films no better than assuming none. In–Zn and In–Ga–Zn oxides read 0.45 to 0.75, and no oxide of Hf or Zr could be checked. Other temperatures are nearly unchecked, and the cold values can be much lower still, as Si₃N₄'s was at 100 K.", "at_300_k_w_per_m_k": 0.791, "along_x_y_and_z_at_300_k_w_per_m_k": [0.756, 0.816, 0.8], "by_temperature_w_per_m_k": {"100 K": 0.379, "150 K": 0.533, "200 K": 0.646, "250 K": 0.73, "300 K": 0.791, "400 K": 0.869, "500 K": 0.914, "600 K": 0.941}}, "dielectric_response": {"method": "Perturbation theory in r²SCAN+rVV10 by our DFT code, on a shifted 2×2×2 mesh, with the ions' part from the harmonic modes at Γ. One soft mode can dominate that part in a cell.", "known_error": "These weren't themselves checked against measurements. In 356 oxide cells both constants were a median 2% above those of a method in VASP, whose static constant erred by about 25% against measured oxides. That one was 1.6 to 1.8 times too high for five of nine films with much La or Zr, and only 0.4 to 0.6 of the four highest measured constants, those of Nb₂O₅, SrTa₂O₆, LaLuO₃ and a bismuth borate.", "electronic_dielectric_constant": 4.15, "static_dielectric_constant": 16.4, "mean_born_charges_e": {"Al": 3.17, "O": -2.4, "Ta": 5.78, "Zr": 5.09}}, "run_times": ["r²SCAN+rVV10 relaxation, perturbation theory with a field and Allen–Feldman sums in our DFT code (99 atoms): 621 s on 16 vCPUs (AMD EPYC)."]}